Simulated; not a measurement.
{"formula": "CuFeCrO4", "space_group": "P4_122", "property": "Bader charges", "method": {"name": "r²SCAN+U (U = 3 eV on Cu, 2.5 eV on Fe and 1 eV on Cr), with Bader's analysis of the density", "program": "our DFT code", "known_error": "In our tests on over 100 crystals, our DFT code's and VASP's mean charges of an element differed by 0.01 e in the median, and by about 0.3 e at most, in perchlorates, where our DFT code's match a calculation with all the electrons."}, "notes": ["A Bader charge is not an oxidation state: in a salt it's usually smaller, and in an alloy it also counts how the atoms share the space.", "Our own script averages the atoms' charges, and gives any maximum of the density on a bond between two like atoms of a non-metal or metalloid to those atoms.", "The remaining notes are on the crystal's structure and ground state.", "In our tests on ten oxides and oxychlorides of divalent Cu, the gap in r²SCAN with a U missed measured ones by 0.4 eV on average, and was from 1.0 too narrow to 0.4 too wide.", "r²SCAN+U can choose the wrong magnetic order, or give one to a crystal that really has none.", "Where Cu is beyond divalent, the gap and the moments can be false: r²SCAN with a U gave both to LaCuO₃, whose films are paramagnetic metals (Wang et al., arXiv:2504.07369, 2025)."], "structure": {"cell": {"a": 5.807, "c": 8.614}, "sites": [["Cu", "4a", 0, 0.2459, 0], ["Fe", "4c", 0.2521, 0.2521, 0.375], ["Cr", "4b", 0.5, 0.2462, 0], ["O", "8d", 0.0202, 0.2551, 0.7396], ["O", "8d", 0.2551, 0.4854, 0.9857]], "relaxed_in": "r²SCAN+U (U = 3 eV on Cu, 2.5 eV on Fe and 1 eV on Cr)", "starting_structure": "a calculated one from the Open Quantum Materials Database"}, "values": {"mean_charges_e": {"Cu": 1.24, "Fe": 1.82, "Cr": 1.88, "O": -1.24}, "mean_basin_volumes_Å3": {"Cu": 8.6, "Fe": 9.6, "Cr": 7.5, "O": 11.7}}, "ground_state": {"method": "r²SCAN+U", "program": "our DFT code", "energy_above_hull_meV_per_atom": 25, "magnetic_order": "ferrimagnetic"}, "run_times": {"this_property": ["Our DFT code, r²SCAN+U single point with Bader charges (28 atoms, 150 k-points, spin-polarised): 2.2 min on 16 vCPUs (Intel Xeon)."]}}